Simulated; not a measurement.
{"material": "amorphous Hf₄₇Si₃₁Zr₁₃Mg₉ oxide", "nominal_atomic_percent": {"Hf": 16.15, "Mg": 3.09, "O": 65.64, "Si": 10.65, "Zr": 4.47}, "how_its_cells_were_made": "The learned potential PET-MAD-S 1.6 cooled 6 melts of about 99 atoms (starting temperature 3900 to 4400 K) at 86 to 97 K/ps, with its pressure corrected to DFT's, to 45% of their starting temperature, and then to 300 K in a few ps. VASP, in r²SCAN+rVV10 without spin, then relaxed each glass's atoms and volume at 0 K. Springs kept the hot anions from pairing. So fast a quench leaves more disorder than a real glass has, and the composition may really crystallise or unmix.", "cell": "Number 3 of 6. One cell's values scatter about the glass's.", "atoms_in_the_cell": {"Hf": 16, "Mg": 3, "O": 65, "Si": 11, "Zr": 4}, "structure": {"method": "A learned potential's quench, last relaxed in r²SCAN+rVV10 by our DFT code.", "cubic_cell_side_angstrom": 10.775, "positions_angstrom": {"Hf": [[8.23, 4.21, 3.4], [1.98, 1.02, 0.08], [7.66, 9.63, 8.32], [7.43, 3.64, 7.7], [2.03, 9.83, 7.78], [1.46, 6.02, 8.31], [5.02, 1.61, 7.85], [4.36, 4.85, 7.29], [10.2, 3.05, 5.63], [9.12, 10.25, 5.17], [3.76, 3.49, 10.25], [6.63, 2.0, 5.08], [2.75, 1.96, 5.49], [0.15, 2.73, 8.67], [4.88, 9.71, 5.95], [0.32, 4.75, 0.48]], "Mg": [[10.75, 6.42, 4.65], [9.88, 0.5, 10.75], [0.64, 0.9, 3.29]], "O": [[0.97, 8.79, 1.39], [6.96, 2.5, 0.74], [10.46, 9.89, 3.46], [3.58, 10.67, 1.18], [1.95, 0.54, 6.38], [1.26, 2.9, 4.26], [6.34, 9.02, 6.99], [3.56, 3.81, 3.76], [9.34, 8.15, 5.42], [10.12, 1.24, 4.87], [1.81, 5.58, 4.42], [0.4, 9.28, 6.77], [0.16, 6.56, 6.72], [3.81, 1.48, 9.69], [3.49, 7.35, 1.35], [4.59, 8.45, 4.48], [4.76, 1.09, 5.63], [7.82, 4.35, 9.79], [6.91, 1.67, 7.1], [3.15, 8.72, 6.5], [2.95, 4.7, 8.89], [10.55, 4.85, 9.14], [4.08, 10.53, 7.86], [7.91, 0.21, 1.65], [0.5, 0.9, 1.33], [8.22, 8.4, 1.61], [1.48, 6.17, 10.57], [9.15, 3.89, 1.41], [8.58, 9.91, 10.25], [5.4, 6.03, 8.51], [6.16, 3.86, 3.83], [1.49, 8.08, 4.04], [8.15, 3.33, 5.4], [10.22, 7.24, 2.83], [2.44, 9.97, 9.9], [8.87, 10.48, 7.09], [7.13, 7.73, 9.36], [9.95, 4.63, 4.3], [5.47, 1.24, 2.58], [5.9, 3.8, 6.43], [3.26, 2.31, 1.31], [5.4, 3.36, 8.94], [6.25, 0.21, 9.09], [1.32, 4.44, 2.11], [4.58, 5.65, 5.32], [8.18, 5.47, 7.46], [4.38, 8.2, 9.65], [9.31, 2.82, 7.52], [6.06, 9.55, 0.56], [3.58, 2.9, 7.02], [5.0, 6.01, 2.91], [1.61, 7.93, 8.76], [9.33, 2.29, 10.18], [7.83, 2.18, 3.19], [0.99, 3.17, 6.92], [9.31, 8.0, 8.2], [4.14, 4.78, 0.83], [1.45, 3.13, 10.37], [2.9, 0.93, 3.56], [9.5, 6.33, 0.45], [2.82, 6.16, 6.87], [0.63, 0.83, 9.23], [5.84, 6.6, 0.38], [7.93, 6.0, 2.66], [7.28, 0.1, 4.78]], "Si": [[6.99, 1.48, 2.02], [3.84, 1.1, 2.25], [7.63, 9.62, 0.77], [5.63, 7.14, 9.64], [4.62, 6.21, 1.37], [8.91, 6.97, 1.84], [0.45, 8.58, 2.91], [4.88, 4.82, 3.97], [1.95, 4.24, 3.57], [10.18, 8.02, 6.81], [8.28, 3.28, 0.14]], "Zr": [[4.64, 10.23, 10.07], [3.1, 7.27, 5.06], [2.23, 8.06, 0.03], [8.66, 6.26, 9.11]]}}, "density": {"method": "The volume that VASP's r²SCAN+rVV10 gave after the learned potential's quench.", "known_error": "It was 4% from the measured density (root mean square) in 45 oxide glasses and dense films.", "g_per_cm3": 6.16}, "thermal_conductivity": {"method": "Calculated by the harmonic theory of Allen and Feldman, in r²SCAN+rVV10 without spin, by our plane-wave PAW DFT code. That relaxed the cell's atoms again at its volume, to 0.003 eV/Å, and found its force constants by perturbation theory, at 500 eV and Γ. They were interpolated to 4×4×4 wavevectors, with the long-ranged forces of the Born charges. A mode's diffusivity sums its couplings to the others by the heat flux, and we gave that sum's delta function a Gaussian's standard deviation of 1.3 meV, which is four spacings of the lower half of the modes. The modes have Bose–Einstein statistics, and the structure is frozen at every temperature. Anharmonicity, the long free paths of sound waves, any electrons' heat and a film's interfaces are left out.", "known_error": "It usually reads low, and it failed its check on films. For about 55 bulk oxide glasses at room temperature, it gave a median 0.8 of the measured value, and 0.65 to 1.1 for eight in ten. About a quarter of those were measured as diffusivities, which we multiplied by our own heat capacities. For 19 oxide and nitride films the median was 0.8 too, but that range was 0.5 to 1.6, and it predicted the changes between one laboratory's films no better than assuming none. In–Zn and In–Ga–Zn oxides read 0.45 to 0.75, and no oxide of Hf or Zr could be checked. Other temperatures are nearly unchecked, and the cold values can be much lower still, as Si₃N₄'s was at 100 K.", "at_300_k_w_per_m_k": 0.716, "along_x_y_and_z_at_300_k_w_per_m_k": [0.711, 0.757, 0.681], "by_temperature_w_per_m_k": {"100 K": 0.349, "150 K": 0.487, "200 K": 0.588, "250 K": 0.662, "300 K": 0.716, "400 K": 0.786, "500 K": 0.826, "600 K": 0.852}}, "dielectric_response": {"method": "Perturbation theory in r²SCAN+rVV10 by our DFT code, on a shifted 2×2×2 mesh, with the ions' part from the harmonic modes at Γ. One soft mode can dominate that part in a cell.", "known_error": "These weren't themselves checked against measurements. In 356 oxide cells both constants were a median 2% above those of a method in VASP, whose static constant erred by about 25% against measured oxides. That one was 1.6 to 1.8 times too high for five of nine films with much La or Zr, and only 0.4 to 0.6 of the four highest measured constants, those of Nb₂O₅, SrTa₂O₆, LaLuO₃ and a bismuth borate.", "electronic_dielectric_constant": 3.5, "static_dielectric_constant": 14.2, "mean_born_charges_e": {"Hf": 4.6, "Mg": 2.21, "O": -2.13, "Si": 3.56, "Zr": 4.74}}, "run_times": ["r²SCAN+rVV10 relaxation, perturbation theory with a field and Allen–Feldman sums in our DFT code (99 atoms): 656 s on 16 vCPUs (AMD EPYC)."]}